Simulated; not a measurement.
{"formula": "ScZrAu6", "space_group": "Pmm2", "property": "Mössbauer parameters", "of": {"nucleus": "197Au"}, "method": {"name": "r²SCAN", "program": "dft", "known_error": "Those of linear gold(I) were 11 to 38% too small, and those of square-planar gold(III) up to 1.9 mm/s off, most of all where the measured one is near zero."}, "notes": ["Spin–orbit coupling is left out, which can move the gradients at and beside Au. In our tests it moved some heavy elements' by next to nothing, and Bi's in Bi₂Se₃ by over half.", "The line was fitted to shifts from −1.47 to +2.45 mm/s, so one outside that range may be further off."], "values": {"sites": {"Au1": {"isomer_shift_mm_per_s": null, "quadrupole_splitting_mm_per_s": -0.9, "Vzz_1e21_V_per_m2": -8.02, "asymmetry": 0.58, "Vzz_axis": "along c"}, "Au2": {"isomer_shift_mm_per_s": null, "quadrupole_splitting_mm_per_s": 0.89, "Vzz_1e21_V_per_m2": 8.29, "asymmetry": 0.31, "Vzz_axis": "along a"}, "Au3": {"isomer_shift_mm_per_s": null, "quadrupole_splitting_mm_per_s": 0.52, "Vzz_1e21_V_per_m2": 4.75, "asymmetry": 0.49, "Vzz_axis": "at 80° to its shortest bond (to Au)"}, "Au4": {"isomer_shift_mm_per_s": null, "quadrupole_splitting_mm_per_s": 0.63, "Vzz_1e21_V_per_m2": 5.58, "asymmetry": 0.6, "Vzz_axis": "at 72° to its shortest bond (to Au)"}}}, "structure": {"cell": {"a": 4.855, "b": 6.009, "c": 4.965}, "sites": [["Sc", "1a", 0, 0, 0], ["Zr", "1d", 0.5, 0.5, 0.312], ["Au", "1b", 0, 0.5, 0.999], ["Au", "1c", 0.5, 0, 0.3129], ["Au", "2g", 0, 0.2519, 0.4935], ["Au", "2h", 0.5, 0.247, 0.8174]], "relaxed_in": "r²SCAN", "starting_structure": "a calculated one from the Open Quantum Materials Database"}, "ground_state": {"method": "r²SCAN", "program": "dft", "energy_above_hull_meV_per_atom": 2, "magnetic_order": "none"}, "notes_on_the_results": {"notes": ["The parameters are for atoms at rest. Velocities are for the γ ray of 77.3 keV. The splitting has the sign of eQVzz, for the ground level's tabulated quadrupole moment Q of +547 mb (Stone, IAEA, INDC(NDS)-0833, 2021). A site's number counts its element's sites in the structure's order.", "At Au1 the isomer shift comes out as +2.90 mm/s.", "At Au2 the isomer shift comes out as +2.59 mm/s.", "At Au3 the isomer shift comes out as +3.01 mm/s.", "At Au4 the isomer shift comes out as +3.10 mm/s.", "By Löwdin's projections in the DFT code, Au1's d orbitals hold 9.65 electrons, and dxy + dx²−y² − (dxz + dyz)/2 − dz² is −0.01, with z along the axis of Vzz; Au2's d orbitals hold 9.65 electrons, and dxy + dx²−y² − (dxz + dyz)/2 − dz² is −0.01, with z along the axis of Vzz; Au4's d orbitals hold 9.64 electrons, and dxy + dx²−y² − (dxz + dyz)/2 − dz² is −0.02, with z along the axis of Vzz. These counts move charge from anions to cations, so they compare only between sites with like neighbours, and to about 0.03 electron. A positive imbalance makes Vzz more positive, but uneven p orbitals, which aren't counted, often outweigh it.", "The isomer shift is against a source in Pt, from the density at the nucleus by a straight line that is fitted to the measured shifts of 12 sites. It misses those by nearly a fifth of their range, so the shift isn't given as a value."]}, "run_times": {"this_property": ["r²SCAN single point with electric field gradients (8 atoms, 2,640 k-points): 3.3 min on 4 vCPUs (Intel Xeon).", "r²SCAN single point with electric field gradients on a coarser k-mesh as a check (8 atoms, 1,296 k-points): 89 s on 4 vCPUs (Intel Xeon).", "r²SCAN single point (8 atoms, 588 k-points): 51 s on 4 vCPUs (AMD EPYC).", "Together these used 23 vCPU-minutes."]}}